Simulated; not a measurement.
{"property": "capture of carriers at a defect's level", "host": "monoclinic HfO₂", "formula": "HfO2", "space_group": "P2_1/c", "defect": "F on a site of O next to an interstitial N", "symbol": "F_O–N_i", "level": "(0/-1)", "lies_on": "site 2 of O's 2 kinds (3 Hf at a mean 2.08 Å in the crystal)", "method": "Every value is calculated by DFT, and not measured, in our plane-wave PAW DFT code. Each is under its method's name: the screened hybrid HSE06; DD-r²SCAN, which is r²SCAN with a share of 1/ε∞ = 0.22 of unscreened exact exchange; the middle-range hybrid HISS; or plain r²SCAN, whose gap is too narrow. The cell has 144 sites, on r²SCAN's lattice, with one mean-value k-point and smooth cutoffs centred on 510 eV (HSE06 and HISS) and 570 eV (DD-r²SCAN and r²SCAN). Each charge's start came from a search of many sites, shapes and spins in r²SCAN and HSE06, on an earlier build. HSE06 relaxed those starts. To find two states that a downhill path joins, one charge's structure is then given the other charge and relaxed. Each method relaxed both states at those spins, and followed each along the line through the minima, with closed shells kept unpolarised. Lower electronic states were searched for at both minima's structures, and not at the other points. The points take a looser SCF tolerance than the default, which moved a test's energy by under 0.2 meV. Where the carrier leaves its orbital on the defect, the difference of the two curves is extended as a straight line. Levels have Kumagai and Oba's correction (Phys. Rev. B 89, 195205), and count from that method's own band edges. The ions beyond the cell are added, as a second vibration that a point charge displaces, to the relaxation energies, Huang–Rhys factors, light, barriers and cross-sections. Cross-sections follow Alkauskas, Yan and Van de Walle (Phys. Rev. B 90, 075202), on each method's anharmonic curves. All take HSE06's electron–phonon coupling with the bands within 26 meV of the edge, uncorrected for the cell's charge, and a point charge's Sommerfeld factor at HSE06's harmonic mean mass. That analysis is by our own code. There is no spin–orbit coupling, dispersion term, vibrational entropy or narrowing of the gap by vibrations.", "lab_check": {"result": "This kind missed most of the marks that were set before it was compared with measurements. Only its levels passed. The figures are HSE06's, mostly for Si, Ge and GaN, and no gate oxide or silicon nitride was checked.", "levels": "Passed in HSE06 and DD-r²SCAN, and missed in the other two. 55 of 57 were found, and missed by 0.13 eV on average (10% of the gap), and by up to 0.67. DD-r²SCAN's missed by 0.13, HISS's by 0.18 and r²SCAN's by 0.28. Differences within a host missed by 0.14 eV, which is 90% of their mean size, though those over 0.2 eV had the right sign in 93% of pairs. The only three in oxides (Ga₂O₃ and ZnO) were all about 0.4 eV too shallow (34 to 71% of their depth). HSE06's gaps of GaN and AlN are 8% too narrow, and the other hybrids' 5 to 16% too wide. Oxides' gaps may be further off.", "relaxation_energies": "Missed. 20 were too large by 0.17 eV on average (53% of the measured mean), as an offset and not a factor, and the other hybrids' were larger still. In GaN about 0.07 eV of that comes from how the measured ones are defined. Changes within a host were good to 28%, and those over 0.1 eV had the right sign in 96% of pairs. Ten phonon energies were 37% too low, largely as they leave out the ions beyond the cell.", "light": "Missed. All 16 energies were too low, by 0.45 eV on average (17%; DD-r²SCAN's missed by 12% and HISS's by 11%) and by up to 1.3 in ZnO, though changes over 0.2 eV within a host all had the right sign. Ten widths in GaN were within 11% on average, but their order was unreliable.", "cross_sections": "Missed badly. 30 of 44 got a value. The 16 that release under three times their relaxation energy were off by a median factor of 10, and by up to 10⁵. The other 14 were off by a median factor of about 6,000, and by up to 10¹⁰ or more, nearly all too low, as were all 7 at attractive centres.", "barriers": "Missed. The cross-sections' own had a value for only 11, which missed by 0.02 eV on average, or as much as their size. Of the 16 classical barriers on the curves, 8 were under 0.1 eV, and the rest were 0.12 to 2.3 eV. So a high barrier or a small cross-section here doesn't show that the real capture is slow."}, "known_error": "A random sample, of 69 levels of 25 defects, was repeated in HSE06 in a cell about twice as large, at one k-point. In gaps over 2 eV the levels moved by 0.3% of the gap on average, the relaxation energies by 1.5% of their mean and the barriers by 5% of theirs. In narrower gaps those were 1.3%, 7% and 27%, the last mostly in a few cases. Cross-sections typically moved under twofold, but at worst by over 10⁵ (in Ge). By the later, fuller set of those repeats, about one in nine distances between the minima, and one in seven Huang–Rhys factors, moved by 10% or more. Searching 26 crossings in all coordinates changed their barriers by about 20% of their mean, and lowered 5 by over 0.1 eV. In a small cell, VASP's HSE06 repeated 172 sums of the two relaxation energies to 0.3% of their mean in the wider gaps, and to 0.5% in the narrower. In one more it ended in another electronic state, and was 55% higher. A barrier that rests on an extended curve is rough. Searching 61 defects again, with three times the random moves, found a lower state at 7 of their 183 stable charges (4%).", "definitions": "Q is the mass-weighted distance along the straight line from the higher charge's minimum (x = 0) to the lower's (x = 1). A charge's relaxation energy is its energy at the other's structure above its own minimum. Its phonon energy is from the cell's curvature along Q about that minimum, and its Huang–Rhys factor counts the phonons in its relaxation. A barrier on the curves is the least classical energy at which the two states meet, with the carrier at its band's edge. Tunnelling or a crossing off the line can make a real activation energy far lower, and a repulsive centre's field adds to it. Marcus's is (released − λ)²/4λ, for the mean relaxation energy λ, where the two are within twofold. A capture is inverted if it releases more than the final charge's relaxation energy. Light's energies are vertical ones, between the level and that band's edge. They're given where they lie in the gap and both charges keep the carrier on the defect, and don't show that it glows. A width is at half height, for a Gaussian. It takes one vibration along the line for all those in the cell, and so is narrower than they would give wherever soft and stiff ones both take part. A cross-section is for direct capture by many phonons alone, into one final structure, and is the coefficient over √(3kT/m), with the density-of-states mass. It leaves out capture through excited or hydrogen-like states, other vibrations, Auger capture and light, so a real one can be far larger. The carrier is taken to be in its band, though many oxides trap holes by themselves. A host's atom between the sites, with an empty site beside it, has sometimes just swung aside by about 1 Å, with its bonds whole. A small v is a vacancy.", "notes_with_values_in_HSE06_unless_they_name_another_method": ["In this host HSE06 traps a hole with no defect, about 0.11 eV from its band's edge. So a defect binds one only by as much as its level is deeper than that.", "Some of these results are doubtful; see the notes after them."], "band_gap_eV": {"HSE06": 5.72, "DD-r²SCAN": 6.58, "HISS": 6.58, "r²SCAN": 4.59}, "level_above_valence_band_eV": {"HSE06": 3.47, "DD-r²SCAN": 3.75, "HISS": 4.02, "r²SCAN": 2.49}, "distance_between_the_minima_u½Å": {"HSE06": 4.44, "DD-r²SCAN": 4.49, "HISS": 4.5, "r²SCAN": 4.45}, "longest_move_of_an_atom_Å": {"HSE06": 0.43, "DD-r²SCAN": 0.45, "HISS": 0.45, "r²SCAN": 0.42}, "part_of_each_relaxation_energy_from_ions_beyond_the_cell_eV": 0.28, "states": [{"charge": 0, "net_spin_μB": 0, "structure_in_HSE06": "One N lies between the sites, with 1 O at 1.51 Å and 3 Hf at 2.14 to 2.39 Å. One F lies 0.85 Å from a 3-fold site of O, with 3 Hf at 2.19 to 2.25 Å, 5 O at 2.33 to 2.60 Å and 1 N at 2.39 Å. Those two atoms are 2.39 Å apart.", "relaxation_energy_eV": {"HSE06": 2.69, "DD-r²SCAN": 2.74, "HISS": 2.96, "r²SCAN": 2.29}, "phonon_energy_meV": {"HSE06": 52, "DD-r²SCAN": 52, "HISS": 56, "r²SCAN": 47}, "Huang_Rhys_factor": {"HSE06": 49.0, "DD-r²SCAN": 51.0, "HISS": 51.0, "r²SCAN": 46.0}}, {"charge": -1, "net_spin_μB": 1, "structure_in_HSE06": "One N lies between the sites, with 3 Hf at 2.17 to 2.21 Å, 5 O at 2.28 to 2.75 Å and 1 F at 2.40 Å. One F lies between the sites, with 4 Hf at 2.16 to 2.69 Å, 5 O at 2.30 to 2.69 Å and 1 N at 2.40 Å. A 3-fold site of O is empty, 1.42 Å from the N and 1.08 Å from the F. Those two atoms are 2.40 Å apart.", "relaxation_is_a_rough_one_from_an_extended_curve_in": "HSE06, DD-r²SCAN, HISS and r²SCAN", "relaxation_energy_eV": {"HSE06": 3.32, "DD-r²SCAN": 3.62, "HISS": 3.85, "r²SCAN": 3.08}, "phonon_energy_meV": {"HSE06": 33, "DD-r²SCAN": 33, "HISS": 34, "r²SCAN": 32}, "Huang_Rhys_factor": {"HSE06": 97.0, "DD-r²SCAN": 100.0, "HISS": 110.0, "r²SCAN": 92.0}}], "electron_capture": {"reaction": "F_O–N_i(0) + e⁻ → F_O–N_i(-1)", "centre": "neutral", "energy_released_eV": {"HSE06": 2.25, "DD-r²SCAN": 2.83, "HISS": 2.55, "r²SCAN": 2.09}, "barrier_rests_on_an_extended_curve_in": "HSE06, DD-r²SCAN, HISS and r²SCAN", "barrier_on_the_curves_eV": {"DD-r²SCAN": 0.06}, "Marcus's_barrier_eV": {"HSE06": 0.05, "DD-r²SCAN": 0.01, "HISS": 0.05, "r²SCAN": 0.03}, "absorbed_light_that_frees_the_carrier_eV": {"HSE06": 4.94, "DD-r²SCAN": 5.57, "HISS": 5.51, "r²SCAN": 4.38}, "direct_multiphonon_cross_section_at_300_K_cm²": {"HSE06": 2.2e-17, "DD-r²SCAN": 2.1e-16, "HISS": 8.9e-18, "r²SCAN": 3.7e-17}, "its_range_among_the_hybrids_in_decades": 1.4, "in_HSE06": {"coupling_eV_per_u½Å": 0.0068, "coupling_taken_at": "F_O–N_i(-1)", "Sommerfeld_factor_at_300_K": 1.0, "coefficient_at_300_K_cm³_per_s": 2.1e-10, "cross_section_cm²": {"150 K": 8.4e-18, "450 K": 4.6e-17}, "its_activation_energy_near_300_K_eV": 0.05}}, "hole_capture": {"reaction": "F_O–N_i(-1) + h⁺ → F_O–N_i(0)", "centre": "attractive", "energy_released_eV": {"HSE06": 3.47, "DD-r²SCAN": 3.75, "HISS": 4.02, "r²SCAN": 2.49}, "barrier_on_the_curves_eV": {"r²SCAN": 0.01}, "Marcus's_barrier_eV": {"HSE06": 0.02, "DD-r²SCAN": 0.03, "HISS": 0.03, "r²SCAN": 0.0}, "emitted_light_eV": {"HSE06": 0.78, "DD-r²SCAN": 1.01, "HISS": 1.06, "r²SCAN": 0.21}, "its_width_at_0_K_eV": {"HSE06": 0.55, "DD-r²SCAN": 0.55, "HISS": 0.57}, "doubts_on_the_cross_section": "An attractive centre often captures much faster through its hydrogen-like states.", "direct_multiphonon_cross_section_at_300_K_cm²": {"HSE06": 2.1e-17, "DD-r²SCAN": 2.5e-18, "HISS": 1.9e-18}, "its_range_among_the_hybrids_in_decades": 1.0, "in_HSE06": {"coupling_eV_per_u½Å": 0.0062, "coupling_taken_at": "F_O–N_i(-1)", "Sommerfeld_factor_at_300_K": 15.0, "coefficient_at_300_K_cm³_per_s": 1.4e-10, "cross_section_cm²": {"150 K": 1.4e-17, "450 K": 3.5e-17}, "its_activation_energy_near_300_K_eV": 0.03}}, "agreement_between_methods": {"the_level_lies": {"in the gap's upper half": "HSE06, DD-r²SCAN, HISS and r²SCAN"}, "the_lower_barrier_on_the_curves_is": {"neither, within 0.05 eV or both too high": "HSE06", "the electron's": "DD-r²SCAN and HISS", "the hole's": "r²SCAN"}, "the_electron's_capture_is": {"not inverted": "HSE06, DD-r²SCAN, HISS and r²SCAN"}, "the_hole's_capture_is": {"inverted": "HSE06, DD-r²SCAN, HISS and r²SCAN"}, "range_of_λ_among_the_hybrids_as_percent_of_its_mean": 12}, "atoms_in_HSE06": {"orbital_that_takes_the_carrier": "By Löwdin's projections at x = 0.5 and one k-point, which can make like atoms differ, it has 54% on N1 (mostly p), 24% on O1 (mostly p) and 7% on Hf3 (mostly d), and 1% on the half of the atoms that is furthest from the defect.", "bonds_and_near_distances_that_change_most_Å_from_0_to_-1": ["O1–N1 1.507 → 2.279", "Hf3–N1 2.390 → 2.166", "Hf5–F1 2.903 → 2.686", "Hf3–F1 2.241 → 2.397", "O10–Hf1 2.225 → 2.368", "O9–Hf3 2.256 → 2.351"], "columns": "atom | place at x = 0, in Å from the defect's middle | move to x = 1, in Å | moments at x = 0 and 1, in μB | Bader charges likewise", "nearest_atoms": ["N1 | 0.30 -0.42 -1.07 | 0.06 -0.24 0.35 | 0.00 0.68 | -0.92 -1.27", "F1 | -0.30 0.42 1.07 | -0.05 0.23 0.07 | 0.00 0.01 | -0.82 -0.82", "O1 | 0.38 0.70 -2.08 | 0.19 0.28 -0.20 | 0.00 0.12 | -0.99 -1.30", "Hf1 | 1.59 -0.91 -2.71 | -0.10 0.08 0.09 | 0.00 0.00 | 2.72 2.73", "Hf2 | 1.21 1.36 -0.20 | -0.05 -0.03 -0.04 | 0.00 0.03 | 2.72 2.73", "Hf3 | -1.59 -1.18 0.17 | 0.05 -0.01 -0.01 | 0.00 0.04 | 2.78 2.73", "Hf4 | 0.79 -0.82 2.60 | 0.00 0.01 -0.02 | 0.00 0.01 | 2.77 2.76", "O2 | -0.47 0.57 3.40 | -0.02 -0.04 0.05 | 0.00 0.00 | -1.34 -1.34", "O3 | -0.89 -1.85 2.07 | 0.00 0.03 0.00 | 0.00 0.00 | -1.36 -1.37", "O4 | -2.82 0.31 1.50 | -0.01 -0.01 -0.01 | 0.00 0.00 | -1.40 -1.40", "O5 | 2.21 0.26 1.48 | 0.00 0.00 0.01 | 0.00 0.01 | -1.41 -1.41", "O6 | -0.52 2.47 -0.50 | 0.01 0.03 -0.02 | 0.00 0.00 | -1.36 -1.35", "O7 | 2.84 0.26 -1.14 | 0.01 0.00 0.02 | 0.00 0.00 | -1.41 -1.41", "O8 | -0.54 -2.81 -0.41 | -0.11 -0.15 0.06 | 0.00 0.03 | -1.34 -1.34", "Hf5 | -2.11 1.74 2.93 | 0.03 -0.02 -0.02 | 0.00 0.00 | 2.78 2.78", "O9 | -3.21 -2.33 1.23 | -0.03 -0.04 0.04 | 0.00 0.00 | -1.41 -1.41", "O10 | 2.72 -2.39 -3.94 | -0.01 0.00 0.01 | 0.00 0.00 | -1.41 -1.41"]}, "curves_in_HSE06": {"columns": "x | Q in u½Å | the cell's energy in eV above its own minimum, of F_O–N_i(0) | of F_O–N_i(-1). Brackets mark a point that the curve leaves out, as one charge's electrons are changing their state there or before it, and a dash one that wasn't obtained.", "points": ["-0.47 | -2.10 | 2.675 | –", "-0.38 | -1.68 | 1.459 | (3.840)", "-0.27 | -1.20 | 0.634 | (3.016)", "-0.19 | -0.83 | 0.268 | (2.650)", "0.00 | 0.00 | 0.000 | (2.351)", "0.25 | 1.11 | 0.287 | 1.737", "0.50 | 2.22 | 0.903 | 0.732", "0.75 | 3.33 | 1.640 | 0.167", "1.00 | 4.44 | 2.407 | 0.000", "1.22 | 5.44 | 3.096 | 0.119", "1.51 | 6.70 | 4.002 | 0.587", "1.79 | 7.97 | (5.034) | 1.399", "2.09 | 9.27 | – | 2.602"]}, "host_crystal": {"primitive_cell_Å": ["5.1136 0.0000 -0.0068", "0.0000 5.1816 0.0000", "-0.8647 0.0000 5.2237"], "supercell_matrix": [[-1, 2, -1], [1, 2, 1], [2, -1, -1]], "nearest_image_Å": 12.4, "means_over_directions_in_r²SCAN": {"optical_permittivity": 4.55, "static_permittivity": 17.6, "mean_longitudinal_optical_phonon_meV": 83}, "masses_of_one_band_and_valley_in_HSE06": {"electron": {"density_of_states": 1.6, "harmonic_mean": 1.3}, "hole": {"density_of_states": 3.1, "harmonic_mean": 2.7}}}, "notes_on_the_results": {"notes_with_values_in_HSE06_unless_they_name_another_method": ["This F_O–N_i(0) lies 0.52 eV above the lowest that was found at that charge, and so is metastable. The level between the two charges' lowest states is at 3.65 eV from the valence band's edge.", "At the other charge's structure F_O–N_i(0) has a lower electronic state than the one whose values are given: by 0.18 eV in HSE06 (net spin 0 μB), 0.35 eV in DD-r²SCAN (net spin 0 μB), 0.30 eV in HISS (net spin 0 μB) and 0.19 eV in r²SCAN (net spin 0 μB).", "This F_O–N_i(-1) lies 0.35 eV above the lowest that was found at that charge, which is no longer the defect as it's named. The level between the two charges' lowest states is at 3.65 eV from the valence band's edge.", "In F_O–N_i(-1), F has left its site.", "F_O–N_i(-1) is never the lowest charge among the forms that keep its name (a negative U), by at least 0.67 eV: 0 and -2 are equal at 3.33 eV from the valence band's edge.", "The search for starts, in HSE06 or r²SCAN, met a state well under its own lowest F_O–N_i(-1), at this charge or another, in which the host had rearranged further or another defect had formed. That state wasn't taken as a start."]}, "run_times": ["HSE06 relaxation and search for lower electronic states in our DFT code, 4 runs (145 atoms): 30 to 79 s each on one H100.", "HSE06 in our DFT code: both charges' relaxations, the points of both curves, and the searches for lower electronic states (145 atoms): 288 s on one H100.", "HSE06 relaxation of the perfect supercell, and band edges in the primitive cell, in our DFT code (144 atoms): 19 s on one H200.", "HSE06 electron–phonon couplings with the band edges in our DFT code (145 atoms): 121 s on one H100.", "DD-r²SCAN in our DFT code: both charges' relaxations, the points of both curves, and the searches for lower electronic states (145 atoms): 381 s on one H100.", "DD-r²SCAN relaxation of the perfect supercell, and band edges in the primitive cell, in our DFT code (144 atoms): 26 s on one H200.", "HISS in our DFT code: both charges' relaxations, the points of both curves, and the searches for lower electronic states (145 atoms): 403 s on one H100.", "HISS relaxation of the perfect supercell, and band edges in the primitive cell, in our DFT code (144 atoms): 49 s on one H200.", "r²SCAN in our DFT code: both charges' relaxations, the points of both curves, and the searches for lower electronic states (145 atoms): 1,764 s on 32 vCPUs (Intel Xeon 6975P-C).", "r²SCAN relaxation of the perfect supercell, and band edges in the primitive cell, in our DFT code (144 atoms): 21 s on 32 vCPUs (AMD EPYC)."]}